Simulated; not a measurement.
{"series": "Exchange of hydroxide, oxide or water for L, with a charge of 0, to give Cr(VI) with 2 × L, at a net charge of 0", "what_changes": "the ligand L", "about": "These values are gathered from the members' own records, and the series may have further members that aren't given here. A pair of members is compared in the methods that have both. The methods disagree on it if two put it in opposite orders, each by more than any stated margin, and it's otherwise too close to tell if one is within that margin. Signs are counted likewise. A percentage is null where the mean size is within the margin. Agreement between methods doesn't show that they're right.", "quantities": [{"quantity": "log₁₀ K of exchange, with no outer waters", "methods_and_checks": ["Single points in def2-TZVPD and SMD water, with any CCSD(T) in a local approximation (DLPNO) and near its basis limit, on B3LYP-D4's structures and vibrations of the lowest forms that a learned potential proposed, at 25 °C. Each species' form was chosen by ωB97M-V, allowing for outer waters, and so needn't be its lowest without them, or in another method. We found too few measured constants of this sort to check it. As a rough guide, this is the check of our binding constants. Against 553 binding constants that were measured, or follow from measured constants, ωB97M-V's values with no outer waters were 9.3 powers of ten off on average (185% of their mean size), with a mean error of +9.3.", "The local approximation can err more for a metal's oxo ions than for other species. On seven such reactions it was within 0.04 eV of canonical CCSD(T) for four, and off by 1.0, 2.2 and 2.3 powers of ten for the rest, the last being for HMnO₄'s pKa with no outer waters, which it puts at −2.0 against the canonical −4.3 (about 50% off)."], "members": [{"member": "fluoride, as HF", "note": "[CrO₂F(OH)] + HF ⇌ [CrO₂F₂] + H₂O. Its record lists a doubt.", "ωB97M-V": -1.8, "PBE0-D3(BJ)": -2.3, "r²SCAN-D4": -1.6, "LC-ωPBE-D3(BJ)": -1.0, "CCSD(T)": -2.4}, {"member": "peroxide, as H₂O₂", "note": "[CrO₂(O₂)(H₂O)] + H₂O₂ ⇌ [CrO(O₂)₂(H₂O)] + H₂O. Its record lists a doubt.", "ωB97M-V": 5.4, "PBE0-D3(BJ)": 5.7, "r²SCAN-D4": 7.6, "LC-ωPBE-D3(BJ)": 5.8, "CCSD(T)": 4.9}], "agreement": {"margin": 0.5, "all methods": {"on_each_member's_sign": {"agree": 2, "disagree": 0}, "on_each_pair's_order": {"agree": 1, "disagree": 0}}, "PBE0-D3(BJ) against ωB97M-V": {"on_each_member's_sign": {"agree": 2, "disagree": 0}, "on_each_pair's_order": {"agree": 1, "disagree": 0}, "mean_difference": -0.1, "mean_absolute_difference_as_percent_of_the_mean_size": 11.1, "mean_absolute_difference_in_changes_between_members_as_percent_of_their_mean_size": 11.1}, "r²SCAN-D4 against ωB97M-V": {"on_each_member's_sign": {"agree": 2, "disagree": 0}, "on_each_pair's_order": {"agree": 1, "disagree": 0}, "mean_difference": 1.2, "mean_absolute_difference_as_percent_of_the_mean_size": 33.3, "mean_absolute_difference_in_changes_between_members_as_percent_of_their_mean_size": 27.8}, "LC-ωPBE-D3(BJ) against ωB97M-V": {"on_each_member's_sign": {"agree": 2, "disagree": 0}, "on_each_pair's_order": {"agree": 1, "disagree": 0}, "mean_difference": 0.6, "mean_absolute_difference_as_percent_of_the_mean_size": 16.7, "mean_absolute_difference_in_changes_between_members_as_percent_of_their_mean_size": 5.6}, "CCSD(T) against ωB97M-V": {"on_each_member's_sign": {"agree": 2, "disagree": 0}, "on_each_pair's_order": {"agree": 1, "disagree": 0}, "mean_difference": -0.55, "mean_absolute_difference_as_percent_of_the_mean_size": 15.3, "mean_absolute_difference_in_changes_between_members_as_percent_of_their_mean_size": 1.4}}}, {"quantity": "the product's shortest bond from the centre to that ligand, in Å", "methods_and_checks": ["B3LYP-D4 in C-PCM water, with no outer waters. Each species' form was chosen by ωB97M-V, allowing for outer waters, and so needn't be its lowest without them, or in another method."], "members": [{"member": "fluoride, as HF", "note": "In [CrO₂F₂].", "B3LYP-D4": 1.721}, {"member": "peroxide, as H₂O₂", "note": "In [CrO(O₂)₂(H₂O)].", "B3LYP-D4": 1.801}]}]}